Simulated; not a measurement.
{"material": "Rh(111) on Li₂CO₃(001) (zabuyelite structure)", "family": "metal films on oxides and halides", "design": {"metal": "Rh(111)", "substrate": "Li2CO3(001)"}, "interface": "Rh(111) on Li₂CO₃(001) (zabuyelite structure)", "metal_structure": "fcc", "model": "A clean film on a clean face, at 0 K. It is strained to a common cell with at least six of its atoms to a layer, and never to a smaller one or a multiple of that, even where the two lattices match, so it usually meets the face at many different sites. The work of adhesion is the work to part them, or twice the metal's surface energy if that is less. The contact angle follows from it by the Young–Dupré equation.", "method": "r²SCAN+rVV10 with PAW at 450 eV, in the DFT code. The learned potential PET-MAD searched for the face's reconstruction and the film's placing, and DFT relaxed the lowest that it found, with the ceramic's lower half held and the film's outer layers rigid. There is no dipole correction. Each material's crystal and surface energy, and an insulator's band edges, were calculated once beforehand, and aren't among this design's timed runs.", "check_against_measurements": {"summary": "The work of adhesion was compared with published wetting, mostly read at second hand (Harding 1970, Ogino 1973, Li 1992, Gladkikh 2015, and others). Nearly all is of liquid drops, whose works were divided by 0.78, the median ratio of the liquids' measured tensions to the calculated surface energies. On 46 pairs, changes were 0.73 J/m² off, against 0.84 for predicting none, but changes of substrate alone were no better than predicting none, and Fe, Co and Ni on silica came out about 1 J/m² too low. So the least change is supported only for a change of metal. A single contact angle, fitted to all pairs, does better, at 0.60. Pairs that reacted in the laboratory were left out, though some are allowed here, such as Ti on MgO. The angle was not scored, and the height and the barrier are unchecked. Three pairs that were found later, on Y₂O₃ and BaTiO₃, were missed by 0.4 to 0.6 J/m², and leave those figures nearly as they are. Only 16 of the listed crystals were compared, so the rest are unchecked, as are films of Sb, Bi and compounds.", "properties": {"work of adhesion": {"bar": "missed, with an error in a change of 0.73 J/m² where at most 0.45 was allowed, and 73% of signs right where 80% were needed", "least_change_taken_as_resolved": "0.8 J/m²"}}, "failed": {"a work of adhesion's change between two substrates": "an error in a change of 0.68 J/m², against a bar of 0.45 and 0.60 for predicting no change"}}, "work_of_adhesion_J_per_m2": 0.51, "work_to_part_J_per_m2": 0.51, "work_to_part_before_sides_relax_J_per_m2": 0.58, "work_to_part_by_PET_MAD_J_per_m2": 0.23, "contact_angle_degrees": 144, "metal_surface_energy_J_per_m2": 2.67, "ceramic_surface_energy_mean_of_both_faces_J_per_m2": 0.36, "first_layer_above_highest_ceramic_atom_angstrom": 2.47, "first_layer_to_nearest_ceramic_atom": {"Rh–Li": {"least_angstrom": 2.81, "mean_angstrom": 3.2}, "Rh–O": {"least_angstrom": 2.39, "mean_angstrom": 3.17}, "Rh–C": {"least_angstrom": 3.05, "mean_angstrom": 3.52}}, "in_the_top_angstrom_of_a_cell_of_the_bare_face": "3 O, 2 Li and 1 C", "area_angstrom2": 82.4, "film_principal_strains": [0.0273, -0.0068], "angle_as_laid_between_film_shortest_in_plane_bond_and_face_shortest_repeat_degrees": 14.0, "k_mesh": [3, 3, 1], "electron_barrier_with_HSE06_edges_eV": 4.16, "ceramic_HSE06_gap_on_its_mesh_eV": 7.21, "barrier_range_over_the_middle_atoms_eV": 0.17, "barrier_definition": "The bulk's HSE06 conduction edge, lined up on the electrostatic potential at the slab's middle atoms, less the slab's r²SCAN+rVV10 Fermi level. The range is the span of those atoms' line-ups. That span is between single sites of a thin, relaxed slab, and isn't the mean's error. In 173 test designs the innermost atoms alone moved the mean by at most about 0.25 eV.", "bulk_HSE06_and_r2SCAN_edges_seconds_on_16_CPUs": 14, "crystals": ["Li₂CO₃ is indexed in C2/c, with a = 8.307 Å, b = 4.961 Å, c = 6.047 Å, β = 114.2°, as DFT relaxed it. It started from the Crystallography Open Database's entry 9009642, which PET-MAD relaxed first."], "structure_relaxed_by_PET_MAD": {"cell_angstrom": [[9.676, 0.0, 0.0], [4.589, 8.518, 0.0], [0.0, 0.0, 28.998]], "elements": ["Li", "Li", "Li", "Li", "O", "O", "O", "O", "C", "C", "C", "C", "O", "O", "O", "O", "O", "O", "O", "O", "Li", "Li", "Li", "Li", "Li", "Li", "Li", "Li", "O", "O", "O", "O", "C", "C", "C", "C", "O", "O", "O", "O", "O", "O", "O", "O", "Li", "Li", "Li", "Li", "Li", "Li", "Li", "Li", "O", "O", "O", "O", "C", "C", "C", "C", "O", "O", "O", "O", "O", "O", "O", "O", "Li", "Li", "Li", "Li", "Li", "Li", "Li", "Li", "O", "O", "O", "O", "C", "C", "C", "C", "O", "O", "O", "O", "O", "O", "O", "O", "Li", "Li", "Li", "Li", "Rh", "Rh", "Rh", "Rh", "Rh", "Rh", "Rh", "Rh", "Rh", "Rh", "Rh", "Rh", "Rh", "Rh", "Rh", "Rh", "Rh", "Rh", "Rh", "Rh", "Rh", "Rh", "Rh", "Rh", "Rh", "Rh", "Rh", "Rh", "Rh", "Rh", "Rh", "Rh", "Rh", "Rh", "Rh", "Rh", "Rh", "Rh", "Rh", "Rh", "Rh", "Rh", "Rh", "Rh", "Rh", "Rh", "Rh", "Rh", "Rh", "Rh", "Rh", "Rh"], "positions_angstrom": [[3.178, 2.327, 5.521], [5.472, 6.586, 5.521], [8.016, 2.327, 5.521], [10.31, 6.586, 5.521], [2.502, 4.049, 5.5], [4.796, 8.308, 5.5], [7.34, 4.049, 5.5], [9.634, 8.308, 5.5], [0.791, 0.899, 5.733], [3.085, 5.158, 5.733], [5.629, 0.899, 5.733], [7.923, 5.158, 5.733], [4.988, 2.003, 5.687], [7.283, 6.263, 5.687], [9.826, 2.003, 5.687], [12.121, 6.263, 5.687], [2.057, 0.909, 6.04], [4.352, 5.168, 6.04], [6.895, 0.909, 6.04], [9.19, 5.168, 6.04], [5.601, 3.711, 6.153], [7.896, 7.97, 6.153], [10.439, 3.711, 6.153], [12.734, 7.97, 6.153], [2.318, 1.071, 8.017], [4.613, 5.33, 8.017], [7.156, 1.071, 8.017], [9.451, 5.33, 8.017], [5.884, 3.892, 8.146], [8.179, 8.151, 8.146], [10.722, 3.892, 8.146], [13.017, 8.151, 8.146], [2.296, 3.88, 8.468], [4.591, 8.139, 8.468], [7.134, 3.88, 8.468], [9.429, 8.139, 8.468], [2.955, 2.788, 8.451], [5.249, 7.048, 8.451], [7.793, 2.788, 8.451], [10.087, 7.048, 8.451], [0.584, 0.723, 8.811], [2.879, 4.982, 8.811], [5.422, 0.723, 8.811], [7.717, 4.982, 8.811], [4.756, 2.534, 8.936], [7.05, 6.793, 8.936], [9.594, 2.534, 8.936], [11.888, 6.793, 8.936], [0.953, 0.898, 10.772], [3.232, 5.146, 10.753], [5.78, 0.887, 10.768], [8.068, 5.148, 10.789], [5.108, 2.698, 10.911], [7.402, 6.963, 10.924], [9.968, 2.714, 10.921], [12.258, 6.96, 10.919], [5.676, 3.799, 11.275], [7.994, 8.064, 11.253], [10.54, 3.821, 11.268], [12.835, 8.067, 11.257], [2.761, 0.643, 11.238], [5.013, 4.886, 11.284], [7.585, 0.637, 11.258], [9.88, 4.909, 11.249], [2.106, 3.822, 11.632], [4.406, 8.064, 11.594], [6.917, 3.796, 11.639], [9.242, 8.048, 11.595], [3.366, 2.36, 11.71], [5.654, 6.6, 11.702], [8.209, 2.358, 11.703], [10.52, 6.615, 11.702], [2.401, 4.02, 13.651], [4.741, 8.274, 13.57], [7.21, 3.984, 13.638], [9.538, 8.243, 13.579], [3.679, 2.556, 13.722], [5.916, 6.747, 13.714], [8.48, 2.532, 13.694], [10.843, 6.788, 13.72], [4.912, 2.529, 14.093], [7.186, 6.799, 13.969], [9.746, 2.575, 13.971], [12.068, 6.802, 14.131], [10.428, 1.494, 13.967], [12.666, 5.686, 14.378], [5.587, 1.455, 14.02], [7.867, 5.718, 13.99], [5.474, 3.62, 14.524], [7.752, 7.929, 14.166], [10.307, 3.698, 14.217], [12.686, 7.91, 14.276], [2.534, 1.172, 14.392], [4.845, 5.417, 14.549], [7.411, 1.136, 14.38], [9.656, 5.446, 14.404], [16.884, 11.412, 17.022], [14.295, 10.754, 17.03], [11.707, 10.121, 17.079], [18.804, 9.446, 17.016], [16.213, 8.805, 17.052], [17.536, 14.04, 16.966], [14.957, 13.378, 17.056], [12.389, 12.74, 17.039], [19.491, 12.086, 16.932], [13.621, 8.14, 17.0], [15.608, 16.019, 17.033], [22.722, 15.362, 17.022], [20.147, 14.724, 17.049], [18.38, 10.981, 19.135], [15.792, 10.311, 19.167], [13.202, 9.65, 19.164], [10.613, 9.0, 19.18], [17.705, 8.351, 19.164], [19.026, 13.585, 19.129], [16.465, 12.928, 19.169], [13.867, 12.266, 19.169], [20.947, 11.64, 19.172], [19.687, 16.21, 19.169], [17.119, 15.543, 19.158], [14.535, 14.891, 19.155], [21.622, 14.243, 19.173], [19.866, 10.509, 21.31], [17.28, 9.854, 21.31], [14.694, 9.198, 21.31], [12.108, 8.543, 21.31], [9.522, 7.888, 21.31], [20.533, 13.13, 21.31], [17.947, 12.475, 21.31], [15.362, 11.819, 21.31], [12.776, 11.164, 21.31], [21.201, 15.751, 21.31], [18.615, 15.096, 21.31], [16.029, 14.44, 21.31], [13.443, 13.785, 21.31], [16.863, 11.383, 23.498], [14.277, 10.727, 23.498], [11.691, 10.072, 23.498], [18.781, 9.417, 23.498], [16.195, 8.762, 23.498], [17.53, 14.004, 23.498], [14.945, 13.348, 23.498], [12.359, 12.693, 23.498], [19.449, 12.038, 23.498], [13.609, 8.106, 23.498], [15.612, 15.969, 23.498], [22.702, 15.314, 23.498], [20.116, 14.659, 23.498]]}, "structure_relaxed_by_DFT": {"cell_angstrom": [[9.676, 0.0, 0.0], [4.589, 8.518, 0.0], [0.0, 0.0, 28.998]], "elements": ["Li", "Li", "Li", "Li", "O", "O", "O", "O", "C", "C", "C", "C", "O", "O", "O", "O", "O", "O", "O", "O", "Li", "Li", "Li", "Li", "Li", "Li", "Li", "Li", "O", "O", "O", "O", "C", "C", "C", "C", "O", "O", "O", "O", "O", "O", "O", "O", "Li", "Li", "Li", "Li", "Li", "Li", "Li", "Li", "O", "O", "O", "O", "C", "C", "C", "C", "O", "O", "O", "O", "O", "O", "O", "O", "Li", "Li", "Li", "Li", "Li", "Li", "Li", "Li", "O", "O", "O", "O", "C", "C", "C", "C", "O", "O", "O", "O", "O", "O", "O", "O", "Li", "Li", "Li", "Li", "Rh", "Rh", "Rh", "Rh", "Rh", "Rh", "Rh", "Rh", "Rh", "Rh", "Rh", "Rh", "Rh", "Rh", "Rh", "Rh", "Rh", "Rh", "Rh", "Rh", "Rh", "Rh", "Rh", "Rh", "Rh", "Rh", "Rh", "Rh", "Rh", "Rh", "Rh", "Rh", "Rh", "Rh", "Rh", "Rh", "Rh", "Rh", "Rh", "Rh", "Rh", "Rh", "Rh", "Rh", "Rh", "Rh", "Rh", "Rh", "Rh", "Rh", "Rh", "Rh"], "positions_angstrom": [[3.178, 2.327, 5.521], [5.472, 6.586, 5.521], [8.016, 2.327, 5.521], [10.31, 6.586, 5.521], [2.502, 4.049, 5.5], [4.796, 8.308, 5.5], [7.34, 4.049, 5.5], [9.634, 8.308, 5.5], [0.791, 0.899, 5.733], [3.085, 5.158, 5.733], [5.629, 0.899, 5.733], [7.923, 5.158, 5.733], [4.988, 2.003, 5.687], [7.283, 6.263, 5.687], [9.826, 2.003, 5.687], [12.121, 6.263, 5.687], [2.057, 0.909, 6.04], [4.352, 5.168, 6.04], [6.895, 0.909, 6.04], [9.19, 5.168, 6.04], [5.601, 3.711, 6.153], [7.896, 7.97, 6.153], [10.439, 3.711, 6.153], [12.734, 7.97, 6.153], [2.318, 1.071, 8.017], [4.613, 5.33, 8.017], [7.156, 1.071, 8.017], [9.451, 5.33, 8.017], [5.884, 3.892, 8.146], [8.179, 8.151, 8.146], [10.722, 3.892, 8.146], [13.017, 8.151, 8.146], [2.296, 3.88, 8.468], [4.591, 8.139, 8.468], [7.134, 3.88, 8.468], [9.429, 8.139, 8.468], [2.955, 2.788, 8.451], [5.249, 7.048, 8.451], [7.793, 2.788, 8.451], [10.087, 7.048, 8.451], [0.584, 0.723, 8.811], [2.879, 4.982, 8.811], [5.422, 0.723, 8.811], [7.717, 4.982, 8.811], [4.756, 2.534, 8.936], [7.05, 6.793, 8.936], [9.594, 2.534, 8.936], [11.888, 6.793, 8.936], [0.957, 0.892, 10.767], [3.233, 5.136, 10.743], [5.782, 0.882, 10.76], [8.068, 5.141, 10.79], [5.106, 2.69, 10.889], [7.4, 6.952, 10.903], [9.967, 2.705, 10.899], [12.263, 6.947, 10.9], [5.674, 3.789, 11.264], [7.998, 8.052, 11.227], [10.539, 3.811, 11.246], [12.837, 8.054, 11.242], [2.768, 0.633, 11.227], [5.008, 4.875, 11.293], [7.583, 0.622, 11.261], [9.88, 4.9, 11.24], [2.11, 3.808, 11.596], [4.412, 8.05, 11.564], [6.916, 3.781, 11.618], [9.252, 8.027, 11.547], [3.372, 2.348, 11.699], [5.661, 6.59, 11.695], [8.212, 2.346, 11.691], [10.534, 6.6, 11.687], [2.405, 4.029, 13.6], [4.756, 8.28, 13.527], [7.22, 3.98, 13.614], [9.558, 8.253, 13.497], [3.691, 2.585, 13.672], [5.933, 6.762, 13.666], [8.49, 2.539, 13.643], [10.876, 6.801, 13.668], [4.921, 2.54, 14.058], [7.209, 6.804, 13.915], [9.76, 2.582, 13.914], [12.094, 6.804, 14.106], [10.444, 1.501, 13.899], [12.675, 5.681, 14.376], [5.598, 1.469, 13.942], [7.878, 5.715, 13.941], [5.478, 3.614, 14.549], [7.782, 7.93, 14.114], [10.317, 3.704, 14.174], [12.719, 7.907, 14.27], [2.553, 1.17, 14.324], [4.863, 5.42, 14.488], [7.418, 1.129, 14.305], [9.671, 5.45, 14.337], [16.87, 11.418, 17.029], [14.292, 10.762, 17.039], [11.704, 10.119, 17.06], [18.796, 9.449, 17.034], [16.204, 8.803, 17.042], [17.519, 14.049, 16.964], [14.949, 13.376, 17.042], [12.384, 12.743, 17.04], [19.486, 12.079, 16.921], [13.611, 8.152, 16.996], [15.602, 16.025, 17.042], [22.71, 15.364, 17.023], [20.14, 14.726, 17.048], [18.377, 10.979, 19.144], [15.792, 10.312, 19.175], [13.197, 9.652, 19.17], [10.61, 9.003, 19.186], [17.701, 8.349, 19.179], [19.032, 13.584, 19.132], [16.46, 12.934, 19.17], [13.862, 12.273, 19.182], [20.946, 11.633, 19.167], [19.69, 16.212, 19.172], [17.119, 15.546, 19.163], [14.534, 14.89, 19.165], [21.622, 14.243, 19.178], [19.863, 10.51, 21.297], [17.278, 9.854, 21.297], [14.692, 9.199, 21.297], [12.106, 8.544, 21.297], [9.52, 7.889, 21.297], [20.531, 13.131, 21.297], [17.945, 12.475, 21.297], [15.359, 11.82, 21.297], [12.774, 11.165, 21.297], [21.199, 15.752, 21.297], [18.613, 15.096, 21.297], [16.027, 14.441, 21.297], [13.441, 13.786, 21.297], [16.861, 11.383, 23.484], [14.275, 10.728, 23.484], [11.689, 10.073, 23.484], [18.779, 9.418, 23.484], [16.193, 8.762, 23.484], [17.528, 14.004, 23.484], [14.942, 13.349, 23.484], [12.357, 12.694, 23.484], [19.447, 12.039, 23.484], [13.607, 8.107, 23.484], [15.61, 15.97, 23.484], [22.7, 15.315, 23.484], [20.114, 14.66, 23.484]]}, "notes_on_the_results": {"warnings": ["The ceramic's highest atom, from which the height is taken, is one O that stands 0.35 Å higher than the top of the bare face. It needn't have risen alone."]}, "run_times": ["search of a film's placings with PET-MAD (148 atoms): 105 s on 16 vCPUs (AMD EPYC).", "r²SCAN+rVV10 relaxation of a slab, 5 runs (52 to 148 atoms): 41 to 267 s each on 16 vCPUs (AMD EPYC, Intel Xeon).", "r²SCAN+rVV10 levels of a slab (148 atoms): 69 s on 16 vCPUs (AMD EPYC)."]}